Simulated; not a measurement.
{"formula": "Sr2Sb2O5", "space_group": "Pnma", "property": "Mössbauer parameters", "of": {"nucleus": "121Sb"}, "method": {"name": "r²SCAN", "program": "dft", "known_error": "In our tests its isomer shifts missed 16 measured ones by 0.5 mm/s on average, and its quadrupole couplings missed 83 measured ones of various elements, three of them Sb's, by 10% in the median."}, "notes": ["The parameters are for atoms at rest. Velocities are for the γ ray of 37.13 keV. The coupling is eQVzz, for the ground level's tabulated quadrupole moment Q of −543 mb (Stone, IAEA, INDC(NDS)-0833, 2021). A site's number counts its element's sites in the structure's order.", "The isomer shift is against InSb, from the density at the nucleus by a straight line that is fitted to the measured shifts of 16 sites. In our tests that line put InSb itself at +0.47 mm/s, and not at zero. How well it ranks similar crystals hasn't been tested.", "Spin–orbit coupling is left out, which can move the gradients at and beside Sb. In our tests it moved some heavy elements' by next to nothing, and Bi's in Bi₂Se₃ by over half.", "The remaining notes are on the crystal's structure and ground state.", "The gap in r²SCAN is typically 20 to 30% too narrow, by our tests."], "values": {"sites": {"Sb1": {"isomer_shift_mm_per_s": -1.04, "quadrupole_coupling_mm_per_s": 15.43, "Vzz_1e21_V_per_m2": -35.2, "asymmetry": 0.45, "Vzz_axis": "at 53° to its shortest bond (to O)"}, "Sb2": {"isomer_shift_mm_per_s": -1.0, "quadrupole_coupling_mm_per_s": 15.28, "Vzz_1e21_V_per_m2": -34.9, "asymmetry": 0.47, "Vzz_axis": "at 53° to its shortest bond (to O)"}}, "mean_isomer_shift_mm_per_s": -1.02}, "structure": {"cell": {"a": 14.174, "b": 6.091, "c": 7.637}, "sites": [["Sr", "4c", 0.0616, 0.25, 0.1245], ["Sr", "4c", 0.0702, 0.25, 0.6261], ["Sb", "4c", 0.3154, 0.25, 0.3777], ["Sb", "4c", 0.3207, 0.25, 0.8765], ["O", "4c", 0.2724, 0.25, 0.6286], ["O", "8d", 0.0864, 0.5181, 0.3693], ["O", "8d", 0.0915, 0.5183, 0.8806]], "relaxed_in": "r²SCAN", "starting_structure": "a guess, made by putting other elements into another crystal's structure, and relaxing or resizing it with learned potentials"}, "ground_state": {"method": "r²SCAN", "program": "dft", "energy_above_hull_meV_per_atom": 0, "magnetic_order": "none"}, "notes_on_the_results": {"notes": ["By Löwdin's projections, Sb1's valence shell holds 1.53 s and 2.06 p electrons, of which the p orbital along the axis of Vzz holds 0.91 electrons, and the two across it 0.58 each on average; Sb2's valence shell holds 1.53 s and 2.07 p electrons, of which the p orbital along the axis of Vzz holds 0.91 electrons, and the two across it 0.58 each on average. These counts move charge from anions to cations, so they compare only between sites with like neighbours, and to about 0.03 electron. In our tests such counts followed large changes of a gradient, but not always those of about 10%. In a few test crystals an s electron was worth about −19 mm/s of shift, and a p electron +1."]}, "run_times": {"this_property": ["r²SCAN single point with electric field gradients (36 atoms, 60 k-points): 16 s on 16 vCPUs (AMD EPYC).", "r²SCAN single point (36 atoms, 60 k-points): 25 s on 16 vCPUs (AMD EPYC).", "Together these used 11 vCPU-minutes."]}}